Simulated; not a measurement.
{"material": "amorphous Si₆₆B₂₇Ca₇ oxynitride with 19% N", "nominal_atomic_percent": {"B": 10.23, "Ca": 2.65, "N": 11.8, "O": 50.31, "Si": 25.01}, "how_its_cells_were_made": "The learned potential PET-MAD-S 1.6 cooled 6 melts of about 100 atoms (starting temperature 4200 to 4500 K) at 110 to 120 K/ps, with its pressure corrected to DFT's, to 45% of their starting temperature, and then to 300 K in a few ps. VASP, in r²SCAN+rVV10 without spin, then relaxed each glass's atoms and volume at 0 K. Springs kept the hot anions from pairing. So fast a quench leaves more disorder than a real glass has, and the composition may really crystallise or unmix.", "cell": "Number 4 of 6. One cell's values scatter about the glass's.", "atoms_in_the_cell": {"B": 10, "Ca": 3, "N": 12, "O": 50, "Si": 25}, "structure": {"method": "A learned potential's quench, last relaxed in r²SCAN+rVV10 by our DFT code.", "cubic_cell_side_angstrom": 10.998, "positions_angstrom": {"B": [[7.52, 0.39, 7.49], [5.69, 1.16, 9.18], [9.3, 10.9, 3.43], [10.34, 8.05, 9.23], [8.19, 7.05, 9.59], [5.71, 4.93, 3.92], [1.73, 6.92, 3.23], [10.94, 2.57, 4.82], [8.47, 9.01, 8.13], [8.22, 1.73, 1.99]], "Ca": [[8.8, 4.35, 4.27], [6.31, 6.33, 7.6], [0.48, 0.95, 1.8]], "N": [[5.23, 3.98, 5.03], [2.25, 5.98, 4.16], [6.12, 0.75, 7.78], [4.83, 6.11, 3.5], [4.52, 2.57, 1.16], [3.45, 9.2, 10.92], [7.87, 9.94, 7.04], [0.32, 3.84, 4.43], [9.18, 0.82, 2.42], [10.62, 10.14, 3.58], [3.07, 3.14, 3.58], [0.99, 9.49, 1.37]], "O": [[5.91, 2.41, 9.69], [0.66, 7.7, 9.08], [0.97, 5.64, 7.36], [8.7, 3.63, 7.77], [8.65, 1.14, 7.61], [7.14, 6.85, 10.52], [5.03, 0.22, 9.89], [7.93, 5.95, 5.99], [0.59, 7.57, 3.31], [4.34, 4.47, 10.26], [8.87, 6.66, 3.73], [0.65, 1.38, 4.56], [9.61, 8.22, 1.81], [2.97, 6.3, 8.86], [7.05, 8.26, 4.93], [1.73, 2.6, 1.25], [4.9, 6.86, 0.82], [9.44, 8.27, 5.7], [3.67, 10.34, 6.93], [8.8, 5.6, 1.4], [2.16, 8.09, 7.0], [7.7, 8.05, 8.6], [8.23, 5.8, 8.83], [1.87, 10.05, 5.15], [3.19, 4.89, 1.56], [10.52, 10.64, 6.21], [5.34, 1.59, 3.52], [8.69, 3.71, 10.49], [2.15, 3.79, 8.84], [4.54, 4.36, 7.8], [10.66, 4.64, 9.26], [5.52, 8.31, 7.1], [5.77, 10.49, 5.48], [9.8, 9.11, 8.46], [8.48, 10.67, 4.54], [3.65, 8.32, 4.88], [2.63, 4.02, 5.97], [7.11, 7.61, 2.0], [2.69, 7.36, 2.12], [6.98, 1.43, 1.45], [4.22, 6.14, 6.13], [9.64, 2.4, 5.48], [0.11, 2.81, 7.51], [6.51, 4.27, 0.59], [8.58, 3.1, 2.0], [4.82, 10.9, 1.53], [6.83, 4.65, 3.33], [4.24, 1.66, 5.84], [9.51, 7.38, 10.06], [6.13, 9.17, 0.1]], "Si": [[8.3, 7.23, 5.14], [3.45, 4.74, 8.98], [1.68, 6.96, 8.06], [4.16, 4.51, 6.23], [4.8, 10.12, 0.08], [6.3, 7.66, 0.59], [8.59, 7.02, 2.16], [6.39, 9.14, 6.12], [4.9, 0.35, 6.55], [9.06, 4.47, 9.12], [0.49, 10.79, 4.91], [2.4, 8.78, 1.03], [2.9, 9.18, 6.07], [4.45, 2.54, 4.46], [3.05, 3.24, 1.83], [9.54, 2.43, 7.11], [9.16, 9.88, 5.79], [10.94, 8.85, 2.49], [1.94, 4.22, 4.45], [5.35, 3.38, 10.91], [4.05, 6.17, 1.98], [8.09, 4.22, 0.91], [0.74, 4.2, 8.15], [5.43, 1.34, 1.92], [3.76, 6.72, 4.68]]}}, "density": {"method": "The volume that VASP's r²SCAN+rVV10 gave after the learned potential's quench.", "known_error": "It was 4% from the measured density (root mean square) in 45 oxide glasses and dense films.", "g_per_cm3": 2.37}, "thermal_conductivity": {"method": "Calculated by the harmonic theory of Allen and Feldman, in r²SCAN+rVV10 without spin, by our plane-wave PAW DFT code. That relaxed the cell's atoms again at its volume, to 0.003 eV/Å, and found its force constants by perturbation theory, at 500 eV and Γ. They were interpolated to 4×4×4 wavevectors, with the long-ranged forces of the Born charges. A mode's diffusivity sums its couplings to the others by the heat flux, and we gave that sum's delta function a Gaussian's standard deviation of 1.7 meV, which is four spacings of the lower half of the modes. The modes have Bose–Einstein statistics, and the structure is frozen at every temperature. Anharmonicity, the long free paths of sound waves, any electrons' heat and a film's interfaces are left out.", "known_error": "It usually reads low, and it failed its check on films. For about 55 bulk oxide glasses at room temperature, it gave a median 0.8 of the measured value, and 0.65 to 1.1 for eight in ten. About a quarter of those were measured as diffusivities, which we multiplied by our own heat capacities. For 19 oxide and nitride films the median was 0.8 too, but that range was 0.5 to 1.6, and it predicted the changes between one laboratory's films no better than assuming none. In–Zn and In–Ga–Zn oxides read 0.45 to 0.75, and no oxide of Hf or Zr could be checked. Other temperatures are nearly unchecked, and the cold values can be much lower still, as Si₃N₄'s was at 100 K.", "at_300_k_w_per_m_k": 0.803, "along_x_y_and_z_at_300_k_w_per_m_k": [0.787, 0.935, 0.688], "by_temperature_w_per_m_k": {"100 K": 0.369, "150 K": 0.53, "200 K": 0.648, "250 K": 0.735, "300 K": 0.803, "400 K": 0.899, "500 K": 0.961, "600 K": 1.0}}, "dielectric_response": {"method": "Perturbation theory in r²SCAN+rVV10 by our DFT code, on a shifted 2×2×2 mesh, with the ions' part from the harmonic modes at Γ. One soft mode can dominate that part in a cell.", "known_error": "These weren't themselves checked against measurements. In 356 oxide cells both constants were a median 2% above those of a method in VASP, whose static constant erred by about 25% against measured oxides. That one was 1.6 to 1.8 times too high for five of nine films with much La or Zr, and only 0.4 to 0.6 of the four highest measured constants, those of Nb₂O₅, SrTa₂O₆, LaLuO₃ and a bismuth borate.", "electronic_dielectric_constant": 2.52, "static_dielectric_constant": 5.14, "mean_born_charges_e": {"B": 2.16, "Ca": 2.35, "N": -1.96, "O": -1.68, "Si": 3.15}}, "run_times": ["r²SCAN+rVV10 relaxation, perturbation theory with a field and Allen–Feldman sums in our DFT code (100 atoms): 452 s on 16 vCPUs (AMD EPYC)."]}